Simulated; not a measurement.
{"formula": "Rb2NpBr4Cl2", "space_group": "C2/m", "property": "effective masses", "method": {"name": "r²SCAN+rVV10 without spin–orbit coupling or phonons, as the bare bands' conductivity masses, averaged over each edge's carriers at 300 K", "program": "The DFT code and BoltzTraP2 26.3.1"}, "notes": ["A carrier's mass is the harmonic mean over directions.", "The distance to the next band is the least at one k-point, among the states within 0.1 eV of the edge.", "A density-of-states mass is that of one band with both spins which would hold as many carriers.", "The moments are held in their order, which a real crystal may have lost at 300 K. Another order, even of nearly the same energy, can halve or double a heavy mass.", "Values are capped at 50 mₑ. A heavier mass is only rough, and the interpolation's noise can make it far too light.", "In reality an actinide's 5f bands are much changed by spin–orbit coupling and by correlation, which are left out, so the figures for any edge that is made of them are only a rough guide.", "Coordinates of k are in the reciprocal axes of the conventional cell.", "The remaining notes are on the crystal's structure and ground state.", "A partly filled 5f shell has several states in r²SCAN, and a calculation can end in one that is up to 0.1 eV per atom above the lowest, with another gap and another ranking of the magnetic orders.", "The ground state's moments on neptunium are the spins alone, without the orbital moments that spin–orbit coupling brings. The real moments on neptunium, and their order, may be quite different, or they may vanish.", "r²SCAN puts the filled 5f levels of neptunium too high and the empty ones too low, so the real gap may be much wider than r²SCAN's, as it was by 1.5 to 2 eV in our tests of three dioxides.", "r²SCAN+rVV10 can choose the wrong magnetic order, or give one to a crystal that really has none."], "caution": "Some of these results are doubtful; see the notes after them.", "values": {"electron_mass_mₑ": 6.6, "electron_masses_by_direction_mₑ": {"along b": 3.1, "along a": 8.2, "normal to the ab plane": "over 50"}, "electron_density_of_states_mass_mₑ": 7.8, "effective_density_of_conduction_states_at_300_K_per_cm3": 5.5e+20, "conduction_bottom_at": "zone-boundary point k = (0.5, 0.5, 0)", "distance_to_the_next_conduction_band_of_its_spin_eV": 0.0, "distance_to_the_conduction_bottom_of_the_other_spin_eV": 0.6, "hole_mass_mₑ": 4.7, "hole_masses_by_direction_mₑ": {"along c": 2.5, "along b": 5.0, "normal to the bc plane": 21}, "hole_density_of_states_mass_mₑ": 3.9, "effective_density_of_valence_states_at_300_K_per_cm3": 1.9e+20, "valence_top_at": "zone-boundary point k = (0.5, 0.5, −0.5)", "distance_to_the_next_valence_band_of_its_spin_eV": 0.01, "distance_to_the_valence_top_of_the_other_spin_eV": 0.7}, "structure": {"cell": {"a": 12.667, "b": 7.655, "c": 6.181, "beta": 95.49}, "sites": [["Rb", "4i", 0.3395, 0, 0.7224], ["Np", "2a", 0, 0, 0], ["Br", "8j", 0.099, 0.2593, 0.7816], ["Cl", "4i", 0.159, 0, 0.2925]], "relaxed_in": "r²SCAN+rVV10", "starting_structure": "a calculated one from the Alexandria database"}, "ground_state": {"method": "r²SCAN+rVV10", "program": "dft", "energy_above_hull_meV_per_atom": 4, "magnetic_order": "ferromagnetic", "kind_of_order_is_decided_in_this_method": false}, "notes_on_the_results": {"notes": ["Electrons, whose edge lies at the zone-boundary point k = (0.5, 0.5, 0): 3.06 mₑ along b, 8.23 along a and 130 normal to the ab plane, with a harmonic mean of 6.58. Their density-of-states mass, that of one band with both spins which would hold as many carriers as all their valleys do, is 7.79 mₑ. At the edge's own wavevector, the next band of its spin lies 0.20 eV higher. Among the states within 0.1 eV of the edge, that vertical distance falls to zero. The other spin's edge lies about 0.60 eV higher.", "The gap of these bands, 1.56 eV, is well under HSE06's, 3.06, so their edges may be other states than the real ones, or have other shapes.", "The remaining notes are on the crystal's structure and ground state.", "The magnetic order is undecided, since the lowest states are too close to rank with confidence.", "The magnetic order is in doubt, since the runs that ranked the orders may have filled the orbitals differently."], "on_the_method": {"known_error": "We have no test on magnets or on bands as narrow as its electrons' and holes', whose masses depend strongly on the functional, and whose real carriers often hop as small polarons."}}, "run_times": {"this_property": ["r²SCAN+rVV10 single point with band energies, 5 runs (9 atoms, 126 k-points, spin-polarised): from 32 s (bands at 57 k-points) to 2.1 min (bands at 320 k-points) on 16 vCPUs, summing to 6.2 min.", "BoltzTraP2, band interpolation and Boltzmann transport (9 atoms, 7 bands, 433 irreducible k-points): 5 s on 4 vCPUs (AMD EPYC).", "Together these used 99 vCPU-minutes."]}}